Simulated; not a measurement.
{"formula": "Mg2In2Se4S", "space_group": "P-3m1", "property": "electronic permittivity and Born charges", "method": {"name": "HSE06 perturbation theory, with the ions held, on the structure from r²SCAN+rVV10", "program": "dft", "known_error": "In our tests of HSE06 on 19 crystals without moments, the electronic permittivity was typically 2% from the measured one, and at worst 35% too low."}, "notes": ["The indices and the reflectance, at normal incidence, hold well below the gap and above the vibrations, and the polarisability is by Clausius and Mossotti's relation. A single permittivity is a mean over directions, and the single index and the reflectance follow from the mean electronic permittivity. The principal indices are listed lowest first, and the birefringence is their spread.", "Tensors have x along a and y in the plane of a and b, and a Born tensor is that of the atom at its site's listed position, with a row for each direction of the field. An element's sites are numbered in the structure's order.", "The structure's stability wasn't tested in HSE06.", "The remaining notes are on the crystal's structure and ground state.", "The gap in r²SCAN+rVV10 is typically 20 to 30% too narrow, by our tests."], "caution": "Some of these results are doubtful; see the notes after them.", "values": {"electronic_permittivity": 5.92, "refractive_index": 2.43, "principal_refractive_indices": [2.418, 2.418, 2.462], "birefringence": 0.044, "reflectance_below_the_gap": 0.174, "electronic_polarisability_Å3_per_formula_unit": 33.1, "electronic_permittivity_tensor": [[5.85, 0, 0], [0, 5.85, 0], [0, 0, 6.06]], "born_charges_e": [{"site": "Mg", "mean": 2.39, "tensor": [[2.47, 0, 0], [0, 2.47, 0], [0, 0, 2.22]]}, {"site": "In", "mean": 2.59, "tensor": [[2.81, 0, 0], [0, 2.81, 0], [0, 0, 2.15]]}, {"site": "Se1", "mean": -1.95, "tensor": [[-2.38, 0, 0], [0, -2.38, 0], [0, 0, -1.09]]}, {"site": "Se2", "mean": -1.7, "tensor": [[-1.54, 0, 0], [0, -1.54, 0], [0, 0, -2.01]]}, {"site": "S", "mean": -2.66, "tensor": [[-2.72, 0, 0], [0, -2.72, 0], [0, 0, -2.54]]}]}, "structure": {"cell": {"a": 3.977, "c": 16.321}, "sites": [["Mg", "2d", "1/3", "2/3", 0.0901], ["In", "2d", "1/3", "2/3", 0.6745], ["Se", "2d", "1/3", "2/3", 0.403], ["Se", "2d", "1/3", "2/3", 0.8271], ["S", "1a", 0, 0, 0]], "relaxed_in": "r²SCAN+rVV10", "starting_structure": "a calculated one, made by putting other elements into a structure from the Materials Project or the Crystallography Open Database and relaxing it with the learned potential PET-OMat"}, "ground_state": {"method": "r²SCAN+rVV10", "program": "dft", "energy_above_hull_meV_per_atom": 38, "magnetic_order": "none"}, "notes_on_the_results": {"notes": ["Those differ slightly, which adds to the error of any difference between the runs, and can by itself fail a check.", "The field's first k-mesh was too coarse, so HSE06's response is from a finer one.", "Where the gap without exact exchange is narrow or closed, as it is here, HSE06's electronic permittivity can be far off."]}, "run_times": {"this_property": ["HSE06 single point (9 atoms, 36 k-points): 15 s on 16 vCPUs (Intel Xeon).", "HSE06 DFPT permittivity and Born charges with their ground state (9 atoms, 36 k-points): 5.0 min on 16 vCPUs (Intel Xeon).", "r²SCAN DFPT permittivity and Born charges with their ground state (9 atoms, 36 k-points): 2.1 min on 4 vCPUs (Intel Xeon).", "r²SCAN DFPT permittivity and Born charges with their ground state (9 atoms, 144 k-points, further k-points of its own for the field's response): 34 s on 16 vCPUs (AMD EPYC).", "HSE06 DFPT permittivity and Born charges with their ground state (9 atoms, 225 k-points, further k-points of its own for the field's response): 3.0 min on 32 vCPUs (Intel Xeon).", "Together these used 3.3 vCPU-hours."]}}